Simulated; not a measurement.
{"formula": "Cs3Bi2Br9", "space_group": "P-3m1", "property": "relaxed structure and ground state", "method": {"name": "rVV10", "program": "VASP 6.6.1", "in_general": "The crystal is relaxed with density functional theory in VASP, a plane-wave PAW code, using rVV10, a nonlocal van der Waals functional, with spin. DFT starts from a learned potential's guess (PET-MAD or PET-OMat) where that lies near the starting structure, and from the starting structure too where the guess goes far. A few collinear magnetic orders are tried wherever a moment survives, and the relaxation keeps the starting symmetry unless such an order lowers it. All this is at 0 K, for perfectly ordered crystals, without zero-point energy, spin–orbit coupling or a Hubbard U. VASP gives the energies, forces and stresses, and our own optimiser moves the atoms and the cell, with the stress corrected for the finite cutoff.", "caveats": ["Spin–orbit coupling, which is left out, may narrow this gap. In our tests on 266 insulators with bismuth, pooled over methods from PBE and r²SCAN to hybrids and G₀W₀, it took 0.45 eV off the gap in the median, and up to 1.7."]}, "values": {"volume_Å3_per_atom": 38.36, "density_g_per_cm3": 4.75, "formation_energy_eV_per_atom": -1.269, "band_gap_eV": 2.26, "least_direct_gap_eV": 2.31, "magnetic_order": "none"}, "structure": {"cell": {"a": 7.927, "c": 9.87}, "sites": [["Cs", "1a", 0, 0, 0], ["Cs", "2d", "1/3", "2/3", 0.3349], ["Bi", "2d", "1/3", "2/3", 0.8034], ["Br", "3e", 0.5, 0, 0], ["Br", "6i", 0.1606, 0.8394, 0.6566]], "relaxed_in": "rVV10", "starting_structure": "a measured one from the Crystallography Open Database", "before_relaxation": {"space_group": "P-3m1", "cell": {"a": 7.972, "c": 9.867}, "sites": [["Cs", "1a", 0, 0, 0], ["Cs", "2d", "1/3", "2/3", 0.3331], ["Bi", "2d", "1/3", "2/3", 0.8082], ["Br", "3e", 0.5, 0, 0], ["Br", "6i", 0.1676, 0.8324, 0.6606]]}}, "measured": ["Measured at an unlisted temperature: a = 7.972 Å and c = 9.867 Å (Lazarini, Acta Crystallographica B 33, 2961, 1977; COD 2106376). The relaxed volume is 1.1% smaller. In the measured cell, the relaxed fractional coordinates put every atom within 0.11 Å of its measured place."], "notes_on_the_results": {"notes": ["Relaxed Cs₃Bi₂Br₉: space group P-3m1, 14 atoms in the primitive cell, 38.36 Å³ per atom, 4.75 g/cm³", "Neighbours: Cs1 has 12 Br (6 at 3.96 and 6 at 4.04 Å) [CsBr₁₂ cuboctahedron]. Cs2 has 12 Br (3 at 3.96, 6 at 3.97 and 3 at 4.02 Å) [CsBr₁₂ cuboctahedron]. Bi has 6 Br (3 at 2.78 and 3 at 3.00 Å) [BiBr₆ octahedron, angles 83 to 95°]. Br1 has 2 Bi at 3.00 Å (180° apart) and 4 Cs (2 at 3.96 and 2 at 4.02 Å). Br2 has 1 Bi at 2.78 Å and 4 Cs (1 at 3.96, 2 at 3.97 and 1 at 4.04 Å).", "Formation energy: −1.269 eV per atom, from bcc Cs (space group Im-3m), rhombohedral Bi (space group R-3m) and solid Br₂ (space group Cmce).", "Magnetism: no moments survive from a start with parallel spins.", "Band gap (rVV10): 2.26 eV, indirect, from a point near k = (0.12, 0.12, 0) to Γ. At their nearest, the two edges' k-points lie 0.18 Å⁻¹ apart. The least direct gap is 2.31 eV, at Γ. Spin–orbit coupling, which is left out, may narrow this gap. In our tests on 266 insulators with bismuth, pooled over methods from PBE and r²SCAN to hybrids and G₀W₀, it took 0.45 eV off the gap in the median, and up to 1.7. Here k is in the reciprocal axes of the conventional cell."]}, "run_times": {"this_calculation": ["VASP, rVV10 single point (14 atoms, 18 k-points, spin-polarised, light settings): 1.9 min on 16 vCPUs (AMD EPYC).", "The learned potential PET-OMat, finite-difference Hessian to precondition DFT's relaxation, 2 runs (14 atoms): 8 to 9 s each on 4 vCPUs (Intel Xeon).", "VASP, rVV10 relaxation, 2 runs (14 atoms): 4.4 min (36 k-points, 3 steps) and 5.7 min (18 k-points, 4 steps) on 16 vCPUs (AMD EPYC).", "VASP, rVV10 single point with band energies (14 atoms, 18 k-points, bands at 60 k-points): 5.0 min on 16 vCPUs (AMD EPYC).", "Together these used 4.6 vCPU-hours."]}}